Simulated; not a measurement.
{"formula": "Cu2OCl2", "space_group": "Fddd", "property": "magnetic ordering temperature, exchange couplings and magnons", "method": {"name": "r²SCAN+U (U = 3 eV on Cu) fit to collinear orders' energies, with a classical Monte Carlo", "program": "The DFT code and UppASD 6.0.2", "known_error": "Our tests had too few crystals with such spins to give its error."}, "notes": ["These values belong to the calculated collinear order, which may well not be the real one, and another order would have others.", "The couplings are from the energies of collinear orders, with the relaxed crystal held. 23 runs were made, in cells of up to 20 atoms. The k-meshes have 32 to 64 points.", "Without a U, this fit gave KCuF₃ five times its measured temperature, so with spins on Cu its temperatures may be far too high.", "The model leaves out anisotropy, which can hold a collinear order against a small gain.", "The Curie–Weiss temperature is much rougher than an ordering temperature, and can have the wrong sign where couplings compete.", "A coupling's neighbours are the number of such pairs that an atom of its first site has, on average.", "With the same couplings, quantum spins S would have mean-field and Curie–Weiss temperatures (S + 1)/S times as large as these classical ones.", "With a U the couplings and magnons may still be too strong. Classical spins order too low, which can hide that in the temperature.", "The remaining notes are on the crystal's structure and ground state.", "In our tests on five chlorides and bromides, the gap in r²SCAN with a U was up to 1.5 eV too narrow.", "r²SCAN+U can choose the wrong magnetic order, or give one to a crystal that really has none."], "caution": "Some of these results are doubtful; see the notes after them.", "values": {"neel_temperature_K": null, "mean_field_temperature_K": null, "curie_weiss_temperature_K": -18, "model_keeps_the_order": false, "magnon_bandwidth_meV": null, "mean_spins_with_what_they_induce_μB": {"Cu": 1.0}, "chief_couplings": [{"pair": "Cu–Cu", "distance_Å": 3.05, "neighbours": 2, "spins": "half opposed", "J_meV": 6.43}, {"pair": "Cu–Cu", "distance_Å": 3.09, "neighbours": 2, "spins": "half opposed", "J_meV": 1.05}, {"pair": "Cu–Cu", "distance_Å": 3.4, "neighbours": 2, "spins": "opposed", "J_meV": -7.48}, {"pair": "Cu–Cu", "distance_Å": 5.11, "neighbours": 4, "spins": "parallel", "J_meV": 0.45}, {"pair": "Cu–Cu", "distance_Å": 5.68, "neighbours": 4, "spins": "half opposed", "J_meV": 0.22}, {"pair": "Cu–Cu", "distance_Å": 5.74, "neighbours": 4, "spins": "half opposed", "J_meV": -0.08}, {"pair": "Cu–Cu", "distance_Å": 6.1, "neighbours": 2, "spins": "opposed", "J_meV": -3.51}, {"pair": "Cu–Cu", "distance_Å": 6.2, "neighbours": 2, "spins": "half opposed", "J_meV": -0.16}, {"pair": "Cu–Cu", "distance_Å": 6.81, "neighbours": 2, "spins": "parallel", "J_meV": 0.16}]}, "structure": {"origin_choice": 2, "cell": {"a": 7.608, "b": 9.529, "c": 9.73}, "sites": [["Cu", "16c", 0, 0, 0], ["O", "8a", 0.125, 0.125, 0.125], ["Cl", "16g", 0.125, 0.125, 0.4232]], "relaxed_in": "r²SCAN+U (U = 3 eV on Cu)", "starting_structure": "a measured one from the Crystallography Open Database"}, "measured": ["The measured magnetic order is antiferromagnetic, in an incommensurate spiral, by neutron diffraction, at low temperature (quoted by Inosov, arXiv:1806.10967, 2018).", "The measured Néel temperature is 70 K (Zhao et al., Science Advances, 2016).", "A real order can be non-collinear, or repeat over a longer distance than any of the few arrangements that are calculated."], "ground_state": {"method": "r²SCAN+U", "program": "dft", "energy_above_hull_meV_per_atom": 0, "magnetic_order": "antiferromagnetic"}, "notes_on_the_results": {"notes": ["They are fitted to E = −Σ J e·e over pairs of unit vectors, so a positive J favours parallel spins. There are 14 couplings, out to 6.8 Å, which take in those of longer bonds. Of the couplings, 5 are too small to tell from none, and taken as none. The fit misses the energies by 0.12 meV per spin, where those energies span 30 meV per spin.", "All of one atom's couplings add up to: Cu +24.1 meV. In such a sum each counts as positive where it favours this order. In the model, parallel spins lie 14 meV per spin above this order, with the structure held.", "Cooled in UppASD, the model ends in a spiral or canted state, 0.53 meV per spin below this order. That gain is 4.2% of the cooled state's energy. In that state the Cu–Cu pairs at 3.05 Å that are opposed in this order have a mean cosine of +0.26, and the Cu–Cu pairs at 3.05 Å that are parallel in this order have a mean cosine of +0.26.", "In a classical Monte Carlo (UppASD) the cooled state orders at 55 K, against 97 K in mean field. Since that state isn't the collinear order that was calculated, neither of its temperatures is given as a value."]}, "run_times": {"this_property": ["r²SCAN+U single point, 13 runs (spin-polarised): from 13 s (10 atoms, 4×4×4 k-mesh) to 38 s (20 atoms, 32 k-points) on 4 vCPUs (AMD EPYC), summing to 5.4 min.", "r²SCAN+U single point, 10 runs (20 atoms, 32 k-points, spin-polarised): 14 to 25 s each on 16 vCPUs (AMD EPYC), summing to 2.9 min.", "UppASD, classical Heisenberg Monte Carlo temperature scan with the model's ground state (8 spins and 96 couplings per cell, supercells of some thousands of spins): 40 s on 16 vCPUs (AMD EPYC).", "Together these used 78 vCPU-minutes."]}}